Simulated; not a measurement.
{"fragment": "Ni(iPr-dad)2", "formula": "NiC16H32N4", "covered_by": "Cl*, 6 in the cell, or 3.9 a nm²", "abbreviations": {"iPr-dad": "1,4-diisopropyl-1,4-diazabutadiene, C8H16N2"}, "face": "NiSi(111)", "about": "Part of a network of reactions for the thermal atomic layer deposition of NiSi on itself. The slab was cut from the crystal at rev-vdW-DF2's lattice (a = 5.156, b = 3.364, c = 5.600 Å), and is 8.2 Å thick, with its lowest 57% of atoms held and Ni and Si outermost. In rev-vdW-DF2 it had the lowest surface energy, by only 1 to 3%, of 39 endings of 9 low-index faces that aren't polar, each in its smallest cell, at chemical potentials midway between those of the film's equilibria with its two neighbouring solids. In rev-vdW-DF2's tests of this slab with Cl, CO and an adatom, a finer k-mesh than the energies' moved an energy of adsorption by up to 0.01 eV (0.8%), a wider cell (where the site was the same) by 0.009 eV (0.7%), and more held layers by 0.03 eV (2.3%), where the percentages are of those energies' mean size.", "method": "Plane-wave PAW DFT in our DFT code. rev-vdW-DF2 made the structures and vibrations, from starts that learned potentials proposed, and r²SCAN+rVV10, optB88-vdW and RPBE are single points on those structures. optB88-vdW is close kin to rev-vdW-DF2, so their agreement shows little. RPBE has no dispersion, so it binds large fragments too weakly, to the slab and to each other. A star marks what is adsorbed. Energies are electronic, with no zero-point energy unless they say so. PET-MAD ran with D3 dispersion. The slab is Ni56Si64, with its lowest 68 atoms held, in a cell of 1.54 nm² by 30 Å, with a dipole correction. Its k-mesh is 2×2 shifted for structures and 3×3 shifted for energies, which are extrapolated from a Gaussian smearing of 0.2 eV. Each energy had a search for lower electronic states. rev-vdW-DF2's also tested for a magnet, and the other methods have spin only where it found one. In a bond or a structure the slab's atoms are marked (s) and the layer's (l), and z is from the slab's highest atom under the layer alone. Atoms count as bonded within 1.22 times the sum of their covalent radii plus 0.1 Å, and hollows of different stacking aren't told apart. Wavenumbers are with the slab held still, so by the reduced mass the stretch of a bond to one of its atoms is too low, by up to about half where that atom is much the lighter. The layer is held still too, so the stretch of a heavy atom's bond to one of its light atoms can be several times too low. The layer's copies are spectators, and whatever the equation names is added to them. Every structure has that same count, which stay whole on the slab but are arranged anew, and its energy is taken against the layer alone, as its own search arranged it, which needn't be the lowest way. What is added can squeeze the spectators into the rest of a small cell, which can cost more than on a wide face at this coverage. Only a metal atom that is added, bare or in a complex, may bond to spectators, and not if one of its ligands is their like. Any other bond to one counts as another species, and so as another step. Whether such a layer would form, or last at a process's temperature, isn't tested here.", "the_layer_alone_in_rev-vdW-DF2": {"copies_by_their_bonds": {"Cl to 1 Si": 6}}, "known_errors": ["Against 9 binding energies of H, O and small molecules on Ru, Rh and Ir, derived from measurements, the mean absolute error was 0.33 eV (29% of the mean size) in rev-vdW-DF2, 0.49 (43%) in r²SCAN+rVV10, 0.33 (29%) in optB88-vdW and 0.29 (25%) in RPBE. In rev-vdW-DF2, all of them were too strong. RPBE's error is mostly that of NH₃ and two alkanes, which it binds too weakly or not at all. In rev-vdW-DF2, 7 differences between them of over 0.2 eV (0.61 on average) were 25% off, and 100% had the right sign. So rev-vdW-DF2 missed our pass mark (0.2 eV and 25%, with differences under 50% off and 85% right in sign). Trends between faces are barely tested. No measured case had a halogen, a precursor or a large ligand, or was on Mo or a compound.", "In all 26 whole reactions that were checked against tabulated enthalpies (of metal halides, carbonyls and RuO₄), all four methods put the way from the gaseous precursor to the film too far uphill, by a mean 1.6 to 1.9 eV a molecule (47% to 57% of the mean size). Their spread doesn't show this error, and how it's shared among the steps is unknown.", "That check is of clean faces. Among spectators only two values were checked, water's binding among O on Ru and CO's barrier to burning among O on Rh (with 0.44 of a layer, against the measured 0.5), and the mean absolute error was 0.18 eV (20% of the mean size) in rev-vdW-DF2, 0.33 (37%) in r²SCAN+rVV10, 0.18 (21%) in optB88-vdW and 0.27 (30%) in RPBE. These are too few for a pass.", "A lower arrangement may exist. A fragment that is no step's reactant has seldom had such a start.", "Of 161 random states and tops on covered faces, a search twice as long from another seed found one lower by over 0.1 eV for 29 (18%), by 1.12 eV at most, and only a higher one for 25. It found one for 1 of the 2 that had none.", "In 14 random cases with no spin in the narrower cells, VASP's r²SCAN+rVV10 gave the saddles' heights over their two ends within 0.008 eV of this program's on average (1.0% of their mean size), and 0.04 eV at worst."], "search": "The learned potential PET-MAD relaxed 56 starts, and then 32 changes to the lowest. The starts brought the free molecule down onto the layer or into a hole in it, or took its poses from the clean face, so a lower form may lie behind a barrier. Another learned potential relaxed the lowest again. DFT relaxed 4 of the proposed structures.", "reaction": "Ni(iPr-dad)2(g) → Ni(iPr-dad)2*", "its_energy_eV": {"covered": {"rev-vdW-DF2": -1.39, "r²SCAN+rVV10": -1.49, "optB88-vdW": -1.74, "RPBE": 0.26, "range": "2.00 eV, 164% of their mean size (0.35 eV without RPBE)", "signs": "differ, but only by RPBE's"}, "clean": {"rev-vdW-DF2": -2.2, "r²SCAN+rVV10": -2.5, "optB88-vdW": -2.4, "RPBE": 0.35}}, "in_rev-vdW-DF2": {"bonded": "it lies clear of the slab", "bonded_on_the_clean_face": "Ni to 1 Si; N to 1 Si (×2); C to 1 Si", "bonds_to_the_slab_Å": "none, and the nearest contact is 3.01 Å", "own_bonds_Å": {"C2–C6": 1.53, "C6–C8": 1.53, "Ni1–N12": 1.88, "C6–N12": 1.48, "N12–C13": 1.32, "C13–C15": 1.41, "Ni1–N17": 1.9, "C15–N17": 1.33, "N17–C18": 1.47, "C18–C20": 1.53, "C18–C24": 1.53, "C28–C32": 1.53, "C32–C34": 1.53, "Ni1–N38": 1.88, "C32–N38": 1.48, "N38–C39": 1.32, "C39–C41": 1.42, "Ni1–N43": 1.91, "C41–N43": 1.32, "N43–C44": 1.48, "C44–C46": 1.53, "C44–C50": 1.52}, "bader_charge_e": 0.54, "bader_charges_e": {"Ni1": 0.9, "C2": 0.02, "C6": 0.34, "C8": 0.02, "N12": -1.05, "C13": 0.5, "C15": 0.5, "N17": -1.06, "C18": 0.35, "C20": 0.02, "C24": 0.02, "C28": 0.03, "C32": 0.34, "C34": 0.01, "N38": -1.06, "C39": 0.51, "C41": 0.52, "N43": -1.06, "C44": 0.34, "C46": 0.02, "C50": 0.02}, "work_function_eV": {"the_layer_alone": 5.44, "with_it": 3.74}, "wavenumbers_cm-1": "30 33 34 36 47 49 51 60 63 77 83 93 99 118 123 131 142 166 173 183 205 212 219 222 231 239 244 246 250 256 279 291 297 308 325 337 382 392 400 404 431 452 453 475 489 510 524 540 572 601 612 682 686 760 793 821 829 846 852 863 874 901 905 905 908 922 925 925 928 934 936 1005 1010 1062 1063 1090 1095 1102 1108 1119 1120 1123 1129 1149 1154 1156 1161 1230 1237 1270 1285 1289 1298 1299 1305 1317 1337 1343 1345 1346 1347 1362 1364 1365 1367 1379 1381 1420 1425 1427 1429 1430 1431 1432 1435 1440 1441 1443 1448 1450 1450 1452 1453 1459 1469 1501 1512 2900 2932 2936 2939 2940 2940 2944 2945 2947 2954 2978 2981 3001 3007 3007 3013 3014 3015 3016 3017 3020 3021 3021 3023 3023 3024 3025 3033 3046 3073 3078 3100", "to_the_nearest_spectators_Å": ["H40–Cl(l) 2.58", "H10–Cl(l) 2.83", "H37–Cl(l) 2.89"], "structure_Å": "Ni1 0.00 0.00 5.18; C2 -1.04 3.98 4.90; H3 -1.31 4.64 4.06; H4 -0.59 4.61 5.69; H5 -1.97 3.54 5.30; C6 -0.06 2.91 4.41; H7 -0.52 2.39 3.55; C8 1.26 3.53 3.95; H9 1.71 4.14 4.76; H10 1.09 4.18 3.09; H11 1.98 2.75 3.66; N12 0.19 1.86 5.42; C13 0.67 2.20 6.60; H14 0.84 3.24 6.89; C15 0.97 1.11 7.46; H16 1.35 1.25 8.47; N17 0.71 -0.08 6.94; C18 0.86 -1.31 7.72; H19 1.60 -1.93 7.18; C20 1.38 -1.11 9.14; H21 2.36 -0.61 9.16; H22 1.50 -2.09 9.62; H23 0.68 -0.52 9.76; C24 -0.47 -2.06 7.72; H25 -0.36 -3.04 8.22; H26 -1.24 -1.48 8.26; H27 -0.82 -2.23 6.69; C28 -3.88 -0.14 5.17; H29 -4.25 -0.98 4.57; H30 -3.47 -0.54 6.11; H31 -4.73 0.51 5.40; C32 -2.81 0.65 4.41; H33 -2.49 1.49 5.05; C34 -3.34 1.21 3.09; H35 -2.56 1.76 2.54; H36 -3.73 0.42 2.44; H37 -4.17 1.92 3.29; N38 -1.60 -0.18 4.22; C39 -1.65 -1.23 3.41; H40 -2.53 -1.49 2.83; C41 -0.46 -2.00 3.40; H42 -0.32 -2.86 2.74; N43 0.50 -1.57 4.21; C44 1.80 -2.26 4.13; H45 1.96 -2.49 3.05; C46 1.77 -3.60 4.87; H47 2.72 -4.13 4.71; H48 0.96 -4.24 4.50; H49 1.63 -3.46 5.95; C50 2.94 -1.35 4.58; H51 2.84 -1.08 5.64; H52 3.90 -1.87 4.43; H53 2.95 -0.43 3.98; Cl(l) -4.73 -2.59 2.05; Cl(l) -0.19 6.48 2.03; Cl(l) -6.19 3.54 2.02"}, "notes": ["Ni(iPr-dad)2* is bound differently on the clean face (Ni to 1 Si; N to 1 Si (×2); C to 1 Si), so the two faces' values are of unlike states."], "doubts": ["Some of these results are doubtful; see the notes after them."], "notes_on_the_results": {"doubts": ["Ni(iPr-dad)2* has no bond to the surface, but a Bader charge of +0.54 e in rev-vdW-DF2. The energy of such a transfer of charge depends on the cell's area, and these functionals tend to overstate it."]}, "run_times": ["a search for a fragment's layers with the learned potential PET-MAD (144 atoms): 4,273 s on 16 vCPUs (AMD EPYC).", "anneals by molecular dynamics, and relaxations with a learned potential, and not DFT (126 atoms): 95 s on one shared H100.", "relaxations with a learned potential, and not DFT, 2 runs (126 to 179 atoms): 1 to 4 s each on one shared H100.", "rev-vdW-DF2 relaxation of a slab in our DFT code, 8 runs (126 to 179 atoms): 115 to 4,212 s each on 16 vCPUs (AMD EPYC, Intel Xeon).", "rev-vdW-DF2 single point on a slab in our DFT code, with a search for lower electronic states, 4 runs (126 to 179 atoms): 69 to 1,082 s each on 16 vCPUs (AMD EPYC, Intel Xeon).", "a search for a fragment's poses with the learned potential PET-MAD (173 atoms): 2,710 s on 16 vCPUs (Intel Xeon).", "a search for a fragment's poses among spectators with the learned potential PET-MAD (179 atoms): 1,022 s on 16 vCPUs (Intel Xeon).", "r²SCAN+rVV10 single point on a slab in our DFT code, with a search for lower electronic states, 2 runs (126 to 179 atoms): 600 to 813 s each on 16 vCPUs (Intel Xeon).", "optB88-vdW single point on a slab in our DFT code, with a search for lower electronic states, 2 runs (126 to 179 atoms): 114 to 192 s each on 16 vCPUs (AMD EPYC, Intel Xeon).", "RPBE single point on a slab in our DFT code, with a search for lower electronic states, 2 runs (126 to 179 atoms): 80 to 120 s each on 16 vCPUs (AMD EPYC).", "rev-vdW-DF2 force constants of an adsorbate by finite differences in our DFT code, 9 runs (179 atoms): 1,107 to 1,856 s each on 16 vCPUs (AMD EPYC, Intel Xeon)."]}